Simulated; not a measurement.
{"formula": "C12H12N2O2", "space_group": "P2_1/c", "property": "band gap", "method": {"name": "HSE06, without phonons or spin–orbit coupling, but for the values that name the coupling", "program": "dft", "known_error": "In our tests on crystals of molecules or rare-gas atoms, HSE06's gap was 2 to 4.6 eV narrower than our G₀W₀'s and 3.8 narrower than one measured band gap, though 0.3 above one edge of absorption."}, "notes": ["Coordinates of k are in the reciprocal axes of the conventional cell."], "structure": {"cell": {"a": 5.344, "b": 7.572, "c": 11.681, "beta": 89.74}, "sites": [["C", "4e", 0.0268, 0.0264, 0.2275], ["C", "4e", 0.0928, 0.002, 0.341], ["C", "4e", 0.1381, 0.0062, 0.0161], ["C", "4e", 0.1852, 0.5339, 0.641], ["C", "4e", 0.3165, 0.5831, 0.8654], ["C", "4e", 0.4624, 0.6419, 0.7747], ["H", "4e", -0.0272, 0.0505, 0.4089], ["H", "4e", 0.1452, 0.5938, 0.2938], ["H", "4e", 0.2441, 0.5914, 0.4663], ["H", "4e", 0.3685, 0.1673, 0.9368], ["H", "4e", 0.3779, 0.606, 0.9524], ["H", "4e", 0.3632, 0.2109, 0.7097], ["O", "4e", 0.2274, 0.1792, 0.9923], ["N", "4e", 0.3995, 0.6181, 0.6649]], "relaxed_in": "r²SCAN+rVV10", "starting_structure": "a measured one from the Crystallography Open Database"}, "values": {"band_gap_eV": 4.72, "gap_type": "indirect", "valence_top_at": "zone-boundary point k = (0.5, 0.5, 0.5)", "conduction_bottom_at": "Γ", "least_direct_gap_eV": 4.79, "least_direct_gap_at": "Γ", "band_gap_with_spin_orbit_eV": 4.72}, "ground_state": {"method": "r²SCAN+rVV10", "program": "dft", "energy_above_hull_meV_per_atom": 209, "band_gap_eV": 3.59, "magnetic_order": "none"}, "notes_on_the_results": {"notes": ["Spin–orbit coupling doesn't change the gap in r²SCAN on this structure, and so is taken not to change HSE06's.", "The remaining notes are on the crystal's structure and ground state.", "Its volume ends 7% smaller and its cell's b ends 7% shorter than in the measured structure from which it began. The calculation leaves out thermal and zero-point expansion."]}, "run_times": {"this_property": ["HSE06 single point with band energies (56 atoms, 18 k-points, bands at 6 k-points): 17 s on 16 vCPUs (AMD EPYC).", "r²SCAN single point, 2 runs (56 atoms): 5 s (24 k-points) and 13 s (105 k-points) on 16 vCPUs (AMD EPYC).", "r²SCAN single point with band energies, 2 runs (56 atoms, 24 k-points): 10 s (bands at 27 k-points) and 14 s (bands at 76 k-points) on 16 vCPUs (AMD EPYC).", "r²SCAN+SOC single point with band energies (56 atoms, 24 k-points, with a search for the band edges over many further k-points): 15 s on 16 vCPUs (AMD EPYC).", "Together these used 20 vCPU-minutes.", "Of these, the runs added for a study of the band edges with spin–orbit coupling (methods run: r²SCAN, r²SCAN+SOC) used 15 vCPU-minutes.", "A calculation may also rest on runs that weren't added for it."]}}